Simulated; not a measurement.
{"formula": "CaBi2HfO6", "space_group": "R3", "property": "point defect", "of": {"defect": "Bi on Ca's site"}, "method": {"name": "r²SCAN supercell at one k-point, searched from several starting structures in PBEsol, corrected for its size, and set against HSE06's band edges", "program": "VASP 6.6.1, with our DFT code for the band edges and the permittivity, and pydefect 0.10.1 for the correction"}, "notes": ["Charges from +3 to −3 were calculated, in a supercell of 60 atoms whose images lie 10.3 Å apart. There, at one mean-value k-point, away from Γ, VASP relaxed 27 defect structures with PBEsol, and then, with r²SCAN, the best at each charge that the defect held. A relaxation stops, often at its first step in the second functional, once it is predicted to gain under 4 meV more in the first or 8 meV in the second, and that gain is counted. One that runs out of steps may have up to 50 meV left. The size correction (after Kumagai and Oba) uses a static permittivity of 24 to 36 by axis.", "Only the nearest neighbours are listed, so longer bonds may be left out. In such a compound of Bi, HSE06's gap may be too wide as well as too narrow, and the levels' depths err with it. The edges' error also passes into the formation energies of charged states, and of those with a shallow or localised carrier.", "The remaining notes are on the crystal's structure and ground state.", "With spin–orbit coupling a gap in r²SCAN is usually too narrow, so it needn't be nearer the real one than the gap without."], "caution": "Some of these results are doubtful; see the notes after them.", "structure": {"cell": {"a": 5.913, "c": 14.847}, "sites": [["Ca", "3a", 0, 0, 0], ["Bi", "3a", 0, 0, 0.2172], ["Bi", "3a", 0, 0, 0.7148], ["Hf", "3a", 0, 0, 0.5053], ["O", "9b", 0.0123, 0.4195, 0.78], ["O", "9b", 0.0284, 0.7519, 0.6079]], "relaxed_in": "r²SCAN", "starting_structure": "a calculated one from the Alexandria database"}, "values": {"host_band_gap_eV": 4.29, "stable_charges": [1], "further_charges_may_be_stable": true, "transition_levels": [], "formation_energy_with_fermi_level_at_valence_band_top_eV": {"+1": -1.97}, "formation_energy_with_fermi_level_in_mid_gap_eV": 0.17, "growth_for_these_energies": {"favours_the_defect": "most", "chemical_potentials_from_elements_at_0_K_eV": {"Bi": 0.0, "Ca": -4.72}, "in_equilibrium_with": ["the phases into which the crystal would decompose, in its place", "elemental Bi", "solid Bi₂O₃ from the Materials Project", "solid CaHfO₃ from the Materials Project", "solid HfO₂ from the Materials Project"]}, "opposite_growth": {"chemical_potentials_from_elements_at_0_K_eV": {"Bi": -1.56, "Ca": -5.61}, "in_equilibrium_with": ["the phases into which the crystal would decompose, in its place", "O₂ gas at 1000 K and 1 bar", "solid Bi₂O₃ from the Materials Project", "solid CaBi₂O₄ from the Materials Project"], "adds_to_formation_energy_eV": 0.68}}, "ground_state": {"method": "r²SCAN", "program": "our DFT code", "energy_above_hull_meV_per_atom": 54, "magnetic_order": "none"}, "notes_on_the_results": {"notes": ["Aligned by the mean electrostatic potential, HSE06's valence-band top lies 0.50 eV below r²SCAN's, and its conduction-band bottom 0.19 eV above r²SCAN's, whose gap is 3.59 eV with the supercell's settings. These values leave out spin–orbit coupling, which narrows the ground state's gap by 0.59 eV. Unless it is said below, a deep level stays put while those edges move, so its depth changes by that edge's shift.", "At a charge of +3, it has 6 O at 2.11 to 2.20 Å, where Ca had 6 O at 2.27 to 2.41 Å. At a charge of +1, it has 6 O at 2.34 to 2.40 Å, where Ca had 6 O at 2.27 to 2.41 Å. At a charge of −1, it has 5 O at 2.28 to 2.78 Å, where Ca had 6 O at 2.27 to 2.41 Å (of which 1 O is now 2.80 Å away), and lies 0.4 Å off the site, and one Bi atom has moved 0.7 Å towards the defect's site. At a charge of −3, it has 4 O at 2.31 to 2.77 Å, where Ca had 6 O at 2.27 to 2.41 Å (of which 2 O are now 2.84 to 3.00 Å away), and lies 0.6 Å off the site, and one Bi atom has moved 0.7 Å towards the defect's site.", "These energies put the crystal 54 meV per atom above its competing phases of other formulas, so it is taken as level with them, which narrows the chemical potentials' range or fixes them.", "The following capture's numbers are only for information, and aren't settled, since the energy of one of its two charges isn't. At a charge of −1 the defect can capture a hole from the valence-band top, which frees 2.69 eV. The atoms then move, by 10.0 amu^½ Å in mass-weighted distance, and give 1.09 eV to phonons, so the emission peaks at 1.61 eV. Of that relaxation, 0.31 eV is the correction for the cell's size, mostly for the ions' polarisation beyond it. The motion and its forces are only those within the cell. By the forces that set off that motion, the phonons' mean energy is 34 meV, and so the Huang–Rhys factor is 32. That makes the band 0.46 eV wide at half its height in the cold, and 0.60 eV at 300 K. The two states' parabolas cross 0.59 eV up, which is the classical barrier to capture without light. Any error in HSE06's gap passes into these energies. This capture is at the level (0/−1), 2.69 eV above the valence-band top and 1.59 eV below the conduction-band bottom. That isn't among the levels above, since the state at a charge of 0 misses being stable by 0.43 eV where it comes nearest. In that state, with one unpaired electron and 56% of the atoms' spin on one Bi, it has 5 O at 2.28 to 2.76 Å, where Ca had 6 O at 2.27 to 2.41 Å (of which 1 O is now 2.81 Å away), and lies 0.4 Å off the site.", "At a charge of +3, but for the move of the valence-band top to HSE06's, holes are bound hardly more deeply than in the perfect crystal, if at all, and may lie on the host. So that charge isn't counted. At a charge of −1, but for the move of the conduction-band bottom to HSE06's, electrons are bound hardly more deeply than in the perfect crystal, if at all, and may lie on the host. So that charge isn't counted. At a charge of −3, but for the move of the conduction-band bottom to HSE06's, electrons are bound hardly more deeply than in the perfect crystal, if at all, and may lie on the host. So that charge isn't counted. Whether a charge more positive than +1 is stable isn't known, since that turns on an energy that this method can't give. Whether a charge more negative than +1 is stable isn't known, since that turns on an energy that this method can't give.", "These numbers aren't settled, and are only for information. With the Fermi level at the valence-band top, the formation energy came out at −4.07 eV at a charge of +3, −2.89 eV at +2, 1.58 eV at 0, 4.27 eV at −1, 7.89 eV at −2 and 11.14 eV at −3. Counted from the valence-band top, the runs put the level (+3/+1) at 1.05 eV, the level (+1/−1) at 3.12 eV and the level (−1/−3) at 3.44 eV.", "O₂ is taken as no richer than at 1000 K and 1 bar, and all else is at 0 K. With the Fermi level less than 1.97 eV above the valence-band top its energy is below zero, so it would form until it had pushed the Fermi level back. No growth is in equilibrium with so unstable a crystal. Its own atoms' chemical potentials are on average 0.05 eV higher than those that are used, and one element's may be many times that, which would shift the formation energies, but not the levels.", "The remaining notes are on the crystal's structure and ground state.", "Without spin–orbit coupling, a wide gap in r²SCAN of an oxide of Bi is typically within about 10% of the measured edge of absorption."], "on_the_method": {"known_error": "This sort of defect wasn't checked systematically, but donors' levels deeper than 0.1 eV were 0.4 eV from measured ones on average, and anion vacancies' 0.6 eV; formation energies were 0.5 eV off for Schottky and Frenkel pairs, nearly all in halides, and a like calculation of neutral oxygen vacancies was 0.8 eV off."}}, "run_times": {"this_property": ["Our DFT code, r²SCAN single point (10 atoms, 4×4×4 k-mesh): 7 s on 4 vCPUs (AMD EPYC).", "Our DFT code, HSE06 single point with band energies (10 atoms, 50 k-points, bands at 2 k-points): 36 s on 16 vCPUs (AMD EPYC).", "Our DFT code, r²SCAN single point with band energies (10 atoms, 5×5×5 k-mesh, bands at 4 k-points): 10 s on 4 vCPUs (AMD EPYC).", "Our DFT code, r²SCAN DFPT Γ-point phonons, permittivity and Born charges with their ground state (10 atoms, 4×4×4 k-mesh, further k-points of its own for the field's response): 26 s on 16 vCPUs (AMD EPYC).", "pydefect, finite-size charge corrections, 31 runs: 2 to 3 s each on 4 vCPUs (AMD EPYC), summing to 78 s.", "Its runs, timed or not, include those on the perfect crystal, and any on an element, but not those behind its hull of competing phases."]}}